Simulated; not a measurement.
{"formula": "Sr3CuSn3", "space_group": "C2/m", "property": "relaxed structure and formation energy", "method": {"name": "r²SCAN", "program": "dft", "known_error": "On alloys and other crystals with few anions or none in our tests, it missed measured formation enthalpies by 0.05 eV per atom and volumes by 1.5% on average. Its competing phases and elements may have used any of our builds. Put on one zero, their energies agreed within 0.13 meV per atom in nine of ten, but about one magnetic run in fifty ended in another state."}, "notes": ["A learned potential took the relaxation's first steps, and DFT finished it. No distortion of lower symmetry was looked for, except any that an order of spins or orbitals brings, so the crystal may be unstable against one.", "The values with spin–orbit coupling rest on a further run, with no atom moved. All the others leave it out.", "The hull is built from a list of measured and predicted phases of these elements, in the same method. Most of those were relaxed by a learned potential and then loosely by DFT, which in a few left the potential's cell as it was.", "In our tests the cohesive energies of 22 transition metals missed by 0.4 eV per atom on average, and a compound carries its elements' errors in proportion.", "The states at the Fermi level are averaged over about 0.1 eV.", "A label such as Sr1 counts that element's sites, in the structure's order.", "The formation energy is relative to fcc Sr (ferromagnetic in r²SCAN, unlike the real metal; the moments lower that metal by about 8 meV per Sr atom), fcc Cu and grey Sn.", "Our list of phases has no other structure of this formula, so none was compared.", "r²SCAN puts grey tin, the reference for Sn, about 0.1 eV per atom too far below white tin, the metal (against the real difference in Mehl et al., arXiv:2010.07168). So a metal's formation energy can be about 0.1 eV too high for each Sn atom, as our fit to measured intermetallics also finds, with a wide scatter. That changes its energy above the hull only where elemental Sn is a competing phase."], "values": {"formation_energy_eV_per_atom": -0.639, "energy_above_hull_meV_per_atom": 43, "cohesive_energy_eV_per_atom": 3.36, "band_gap_eV": 0.0, "states_at_fermi_level_per_eV_per_atom": 0.29, "unenhanced_sommerfeld_coefficient_mJ_per_K2_per_mol_of_atoms": 0.69, "density_g_per_cm3": 5.32, "volume_Å3_per_atom": 30.43, "magnetic_order": "none", "formation_energy_with_spin_orbit_eV_per_atom": -0.641, "band_gap_with_spin_orbit_eV": 0.0, "states_at_fermi_level_with_spin_orbit_per_eV_per_atom": 0.29, "dimensions_of_bonding": 3, "is_polar": false, "nearest_neighbours_Å": {"Cu–Sn": 2.77, "Sn–Sn": 2.93, "Sr–Sn": 3.35}, "neighbours": {"Sr1": "7 Sn at 3.35 to 3.68 Å, 4 Cu (2 at 3.40, 1 at 3.43 and 1 at 3.51 Å) and 4 Sr (1 at 4.02, 1 at 4.04 and 2 at 4.21 Å)", "Sr2": "7 Sn at 3.39 to 3.49 Å and 6 Sr at 3.92 to 4.37 Å", "Sr3": "6 Sn at 3.35 to 3.48 Å, 2 Cu at 3.58 Å and 6 Sr at 3.92 to 4.28 Å", "Cu": "4 Sn (3 at 2.77 and 1 at 2.96 Å) and 6 Sr at 3.40 to 3.58 Å", "Sn1": "3 Cu (2 at 2.77 and 1 at 2.96 Å), 1 Sn at 3.09 Å and 6 Sr (3 at 3.35, 1 at 3.50 and 2 at 3.68 Å)", "Sn2": "2 Sn at 2.93 and 2.97 Å (107° apart) and 7 Sr at 3.39 to 3.48 Å", "Sn3": "1 Cu at 2.77 Å, 1 Sn at 2.97 Å (Cu–Sn–Sn 113°) and 7 Sr at 3.39 to 3.49 Å"}, "lowest_mixture_of_other_formulas": [{"formula": "SrSn", "space_group": "Cmcm", "share_of_atoms": 0.857, "formation_energy_eV_per_atom": -0.795, "structure_is_from": "the Materials Project"}, {"formula": "Cu", "share_of_atoms": 0.143}], "energy_above_that_mixture_meV_per_atom": 43}, "structure": {"cell": {"a": 11.753, "b": 4.867, "c": 15.935, "beta": 110.83}, "sites": [["Sr", "4i", 0.0414, 0, 0.3874], ["Sr", "4i", 0.096, 0, 0.9184], ["Sr", "4i", 0.2494, 0, 0.2343], ["Cu", "4i", 0.2518, 0, 0.6014], ["Sn", "4i", 0.3597, 0, 0.4594], ["Sn", "4i", 0.386, 0, 0.9224], ["Sn", "4i", 0.4518, 0, 0.7592]], "relaxed_in": "r²SCAN", "before_relaxation": {"source": "a calculated one from the Alexandria database", "space_group": "C2/m", "cell": {"a": 11.823, "b": 4.889, "c": 16.005, "beta": 110.73}, "sites": [["Sr", "4i", 0.0397, 0, 0.3869], ["Sr", "4i", 0.0956, 0, 0.9184], ["Sr", "4i", 0.2492, 0, 0.2341], ["Cu", "4i", 0.2519, 0, 0.6019], ["Sn", "4i", 0.3588, 0, 0.4595], ["Sn", "4i", 0.3849, 0, 0.9225], ["Sn", "4i", 0.4524, 0, 0.7589]]}}, "notes_on_the_results": {"notes": ["The relaxed crystal is itself among the listed phases, one from Alexandria.", "No moments survive from a start with parallel spins.", "Its electrons could fill whole bands, but these overlap the next by at least 1.38 eV."]}, "run_times": {"relaxation_and_ground_state": ["The learned potential PET-MAD, first guess at the structure, which DFT may not use (14 atoms): 18 s on 4 vCPUs (AMD EPYC).", "r²SCAN single point (14 atoms, 25 k-points, spin-polarised): 16 s on 4 vCPUs (AMD EPYC).", "r²SCAN single point, 3 runs (14 atoms): from 8 s (98 k-points, light settings) to 23 s (240 k-points) on 16 vCPUs, summing to 43 s.", "r²SCAN relaxation (14 atoms, 120 k-points, 6 steps): 20 s on 16 vCPUs (AMD EPYC).", "r²SCAN single point with band energies (14 atoms, 120 k-points, bands at 168 k-points): 34 s on 16 vCPUs (AMD EPYC).", "r²SCAN single point with density of states (14 atoms, 54 k-points, 432-point k-mesh for the density of states): 18 s on 16 vCPUs (AMD EPYC).", "r²SCAN+SOC single point with density of states (14 atoms, 54 k-points, 432-point k-mesh for the density of states): 83 s on 16 vCPUs (AMD EPYC).", "Together these used 55 vCPU-minutes."]}}